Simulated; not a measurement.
{"formula": "Ag6Mo10O33", "space_group": "P-1", "property": "point defect", "of": {"defect": "Nb on Mo's site", "site": ["Mo", "2i", 0.182, -0.0007, 0.6842]}, "method": {"name": "r²SCAN supercell at one k-point, searched from several starting structures in PBEsol, relaxed in VASP, given its energies by single points in our DFT code, corrected for its size, and set against HSE06's band edges", "program": "VASP 6.6.1 for the supercells' structures, with our DFT code for their energies, our DFT code for the band edges and the permittivity, and pydefect 0.10.1 for the correction", "known_error": "Twenty-four acceptors' levels were 0.26 eV from measured ones on average, and mostly too deep; formation energies were 0.5 eV off for Schottky and Frenkel pairs, nearly all in halides, and a like calculation of neutral oxygen vacancies was 0.8 eV off. All those tests but the oxygen vacancies' had VASP's energies for the supercells, and not our DFT code's. The cells weren't relaxed again in our DFT code, which would usually change the energies only slightly."}, "notes": ["Where Nb has a partly filled d or f shell, its levels are less sure, since r²SCAN misplaces such a shell.", "Only the nearest neighbours are listed, so longer bonds may be left out. In such a compound of Mo, HSE06's gap may be too wide as well as too narrow, and the levels' depths err with it. The edges' error also passes into the formation energies of charged states, and of those with a shallow or localised carrier.", "The remaining notes are on the crystal's structure and ground state.", "r²SCAN puts Cu's and Ag's filled d levels too high, so such a compound's gap is typically 0.8 to 1.5 eV too narrow, and can close."], "caution": "Some of these results are doubtful; see the notes after them.", "structure": {"cell": {"a": 7.527, "b": 8.18, "c": 11.269, "alpha": 83.68, "beta": 77.36, "gamma": 74.75}, "sites": [["Ag", "2i", 0.1606, 0.478, 0.2098], ["Ag", "2i", 0.347, 0.0146, 0.2474], ["Ag", "2i", 0.494, 0.4472, 0.7621], ["Mo", "2i", 0.0678, 0.7647, 0.5074], ["Mo", "2i", 0.1505, 0.2041, 0.97], ["Mo", "2i", 0.182, -0.0007, 0.6842], ["Mo", "2i", 0.2904, 0.797, 0.9836], ["Mo", "2i", 0.4348, 0.2281, 0.4922], ["O", "1a", 0, 0, 0], ["O", "2i", 0.0302, 0.0115, 0.3764], ["O", "2i", 0.0373, 0.6201, 0.6264], ["O", "2i", 0.0993, 0.1713, 0.7742], ["O", "2i", 0.1054, 0.6686, 0.0218], ["O", "2i", 0.1787, 0.2122, 0.1181], ["O", "2i", 0.1778, 0.6512, 0.3814], ["O", "2i", 0.1864, 0.1756, 0.5188], ["O", "2i", 0.215, 0.8273, 0.7879], ["O", "2i", 0.2574, 0.3539, 0.8887], ["O", "2i", 0.2937, 0.8242, 0.5303], ["O", "2i", 0.327, 0.8006, 0.1301], ["O", "2i", 0.3484, 0.0065, 0.9208], ["O", "2i", 0.3915, 0.3826, 0.5917], ["O", "2i", 0.4049, 0.3306, 0.3531], ["O", "2i", 0.4432, 0.0148, 0.6216], ["O", "2i", 0.4839, 0.6509, 0.9147]], "relaxed_in": "r²SCAN", "starting_structure": "a calculated one from the Materials Project"}, "values": {"host_band_gap_eV": 3.12, "stable_charges": [-1], "further_charges_may_be_stable": true, "transition_levels": [], "formation_energy_with_fermi_level_at_valence_band_top_eV": {"-1": 2.49}, "formation_energy_with_fermi_level_in_mid_gap_eV": 0.93, "growth_for_these_energies": {"chemical_potentials_from_elements_at_0_K_eV": {"Nb": -7.49, "Mo": -5.08}, "in_equilibrium_with": ["the phases into which the crystal would decompose, in its place", "elemental Ag", "solid MoO₃ from the Materials Project", "solid Ag₄Mo₅O₁₇ (structure by analogy)", "solid Nb₁₂MoO₃₃ (structure by analogy)"]}}, "ground_state": {"method": "r²SCAN", "program": "our DFT code", "energy_above_hull_meV_per_atom": 15, "magnetic_order": "none"}, "notes_on_the_results": {"notes": ["Charges from +1 to −1 were calculated, in a supercell of 98 atoms whose images lie 9.5 Å apart. There, at one mean-value k-point, away from Γ, VASP relaxed twelve defect structures with PBEsol, and then, with r²SCAN, the best at each charge that the defect held. A relaxation stops, often at its first step in the second functional, once it is predicted to gain under 4 meV more in the first or 8 meV in the second, and that gain is counted. One that runs out of steps may have up to 50 meV left. The size correction (after Kumagai and Oba) uses a static permittivity of 12 to 30 by axis. Of three sites it is on the one that is lowest at a charge of −1, by 0.16 and 0.27 eV in PBEsol. Its other charges were started only there, and on another site its levels may differ. Of the five sites that Mo has, only three were calculated.", "Aligned by the mean electrostatic potential, HSE06's valence-band top lies 0.76 eV below r²SCAN's, and its conduction-band bottom 0.36 eV above r²SCAN's, whose gap is 2.00 eV with the supercell's settings. Unless it is said below, a deep level stays put while those edges move, so its depth changes by that edge's shift.", "The formation energies and levels are from single points in our DFT code with r²SCAN, at the same k-point, on the structures that VASP relaxed: the perfect cell's and the defect's at charges of +1, 0 and −1, and also as the trapped hole distorts it. The elements' energies are our DFT code's too, as the chemical potentials are. The structures, the spins, the orbitals that decide which states count and the relaxation that follows a capture are VASP's. So are r²SCAN's own gap and band edges above, and the energy by which the perfect crystal traps a carrier, which therefore compares only roughly with the energies here.", "It isn't known whether the defect can turn positive.", "At a charge of −1, it has 4 O at 1.82 to 2.07 Å, where Mo had 4 O at 1.72 to 1.97 Å. At a charge of 0 the defect has the localised hole. 58% of its orbital is on one Ag. The Ag's 5 bonds to O, of 2.30 to 2.48 Å, change by between −0.18 and +0.32 Å. The Ag moves 0.43 Å relative to those neighbours.", "At a charge of +1 it or the atoms near it can rearrange, but the best such structure that was found misses being stable by 0.77 eV where it comes nearest: it has 6 O at 1.95 to 2.03 Å, where Mo had 4 O at 1.72 to 1.97 Å, and lies 0.4 Å off the site, and 2 O atoms have moved 0.6 to 0.8 Å off their sites, and two O have formed a bond of 1.49 Å.", "By these energies the crystal can't form from O₂ at 1000 K and 1 bar (−1.10 eV for O), so, of the growths that its competing phases allow, the one that needs the least of that gas is taken, whether or not it is the best. These energies put the crystal 15 meV per atom above its competing phases of other formulas, which is within the functional's error, so it is taken as level with them, which narrows the chemical potentials' range or fixes them.", "The following capture's numbers are only for information, and aren't settled, since the energy of one of its two charges isn't. At a charge of 0 the defect can capture an electron from the conduction-band bottom, which frees 2.30 eV. The atoms then move, by 5.6 amu^½ Å in mass-weighted distance, and give 0.58 eV to phonons, so the emission peaks at 1.73 eV. Of that relaxation, 0.21 eV is the correction for the cell's size, mostly for the ions' polarisation beyond it. The motion and its forces are only those within the cell. By the forces that set off that motion, the phonons' mean energy is 62 meV, and so the Huang–Rhys factor is 9.3. That makes the band 0.45 eV wide at half its height in the cold, and 0.49 eV at 300 K. The two states' parabolas cross 1.3 eV up, which is the classical barrier to capture without light. Any error in HSE06's gap passes into these energies.", "A hole traps itself beside it by 0.82 eV, and in the perfect crystal by 0.72 eV, both by VASP, so the defect hardly binds it, and the energy and levels at a charge of 0 aren't counted.", "These numbers aren't settled, and are only for information. With the Fermi level at the valence-band top, the formation energy came out at 2.44 eV at a charge of +1 and 1.68 eV at 0. A localised carrier's energy is from an orbital of the distorted cell without it, and moves with its band edge from r²SCAN to HSE06. Counted from the valence-band top, the runs put the level (0/−1) at 0.81 eV.", "With the Fermi level less than 0.63 eV below the conduction-band bottom its energy is below zero, so it would form until it had pushed the Fermi level back."]}, "run_times": {"this_property": ["Our DFT code, r²SCAN single point (49 atoms, 18 k-points): 11 s on 16 vCPUs (AMD EPYC).", "Our DFT code, HSE06 single point with band energies (49 atoms, 18 k-points, bands at 4 k-points): 8.1 min on 32 vCPUs (AMD EPYC).", "Our DFT code, r²SCAN single point with band energies (49 atoms, 32 k-points, bands at 4 k-points): 18 s on 16 vCPUs (AMD EPYC).", "Our DFT code, r²SCAN DFPT Γ-point phonons, permittivity and Born charges with their ground state (49 atoms, 32 k-points, further k-points of its own for the field's response): 8.8 min on 16 vCPUs (AMD EPYC).", "Our DFT code, r²SCAN DFPT Γ-point phonons with their ground state (49 atoms, 96 k-points): 34 min on 16 vCPUs (AMD EPYC).", "pydefect, finite-size charge corrections, 25 runs: 2 to 7 s each on 4 vCPUs, summing to 88 s.", "Our DFT code, r²SCAN single point, 5 runs (98 atoms, 1 k-point): from 63 s (charged cell) to 4.0 min (spin-polarised) on 4 vCPUs (Intel Xeon), summing to 9.5 min.", "Our DFT code, r²SCAN single point with band energies (49 atoms, 32 k-points, bands at 12 k-points): 83 s on 4 vCPUs (Intel Xeon).", "Its runs, timed or not, include those on the perfect crystal, and any on an element, but not those behind its hull of competing phases."]}}